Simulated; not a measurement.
{"formula": "Ba2Au7Sb", "space_group": "P-4m2", "property": "Bader charges", "method": {"name": "r²SCAN, with Bader's analysis of the density", "program": "our DFT code", "known_error": "In our tests on over 100 crystals, our DFT code's and VASP's mean charges of an element differed by 0.01 e in the median, and by about 0.3 e at most, in perchlorates, where our DFT code's match a calculation with all the electrons."}, "notes": ["Sites are numbered by element in the order of the structure's list, and are given only where an element's atoms differ by 0.05 e or more.", "A Bader charge is not an oxidation state: in a salt it's usually smaller, and in an alloy it also counts how the atoms share the space.", "Our own script averages the atoms' charges, and gives any maximum of the density on a bond between two like atoms of a non-metal or metalloid to those atoms.", "Electrons between the atoms, as in an electride, count as an atom's unless the density has a maximum there.", "The values leave out spin–orbit coupling."], "caution": "The crystal's structure or ground state is in some doubt; see the notes after the results.", "structure": {"cell": {"a": 4.543, "c": 12.01}, "sites": [["Ba", "2g", 0, 0.5, 0.2386], ["Au", "1a", 0, 0, 0], ["Au", "1b", 0.5, 0.5, 0], ["Au", "1c", 0.5, 0.5, 0.5], ["Au", "2g", 0, 0.5, 0.6406], ["Au", "2g", 0, 0.5, 0.8634], ["Sb", "1d", 0, 0, 0.5]], "relaxed_in": "r²SCAN", "starting_structure": "a calculated one from the Alexandria database"}, "values": {"mean_charges_e": {"Ba": 1.42, "Au": -0.44, "Sb": 0.22}, "charges_of_unlike_sites_e": {"Au1": -0.32, "Au2": -0.3, "Au3": -0.35, "Au4": -0.58, "Au5": -0.46}, "mean_basin_volumes_Å3": {"Ba": 25.9, "Au": 24.4, "Sb": 25.5}}, "ground_state": {"method": "r²SCAN", "program": "our DFT code", "energy_above_hull_meV_per_atom": 85, "magnetic_order": "none"}, "notes_on_the_results": {"notes": ["The remaining notes are on the crystal's structure and ground state.", "Started from a learned potential's guess instead, DFT relaxes the crystal into another form, with space group P-4m2 and 25.32 Å³ per atom, which is 3 meV per atom lower."]}, "run_times": {"this_property": ["Our DFT code, r²SCAN single point with Bader charges (10 atoms, 384 k-points): 54 s on 4 vCPUs (Intel Xeon)."]}}